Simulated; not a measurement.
{"formula": "MgAl2O4", "space_group": "Cmcm", "property": "point defect", "of": {"defect": "Mg on Al's site"}, "method": {"name": "r²SCAN supercell at one k-point, searched from several starting structures in PBEsol, corrected for its size, and set against HSE06's band edges", "program": "VASP 6.6.1, with our DFT code for the band edges and the permittivity, and pydefect 0.10.1 for the correction", "known_error": "This sort of defect wasn't checked systematically, but donors' levels deeper than 0.1 eV were 0.4 eV from measured ones on average, and anion vacancies' 0.6 eV, and localised holes were up to 0.8 eV too deep; formation energies were 0.5 eV off for Schottky and Frenkel pairs, nearly all in halides, and a like calculation of neutral oxygen vacancies was 0.8 eV off."}, "notes": ["Charges from +1 to −1 were calculated, in a supercell of 112 atoms whose images lie 10.7 Å apart. There, at one mean-value k-point, away from Γ, VASP relaxed seven defect structures with PBEsol, and then, with r²SCAN, the best at each charge that the defect held. A relaxation stops, often at its first step in the second functional, once it is predicted to gain under 4 meV more in the first or 8 meV in the second, and that gain is counted. One that runs out of steps may have up to 50 meV left. The size correction (after Kumagai and Oba) uses a static permittivity of 11.5 to 18.4 by axis.", "The remaining notes are on the crystal's structure and ground state.", "The gap in r²SCAN is typically 20 to 30% too narrow, by our tests."], "caution": "Some of these results are doubtful; see the notes after them.", "structure": {"cell": {"a": 2.775, "b": 9.17, "c": 9.372}, "sites": [["Mg", "4c", 0, 0.1113, 0.25], ["Al", "8f", 0, 0.3656, 0.0731], ["O", "4a", 0, 0, 0], ["O", "4c", 0, 0.4518, 0.25], ["O", "8f", 0, 0.2699, 0.6101]], "relaxed_in": "r²SCAN", "starting_structure": "a calculated one from the Open Quantum Materials Database"}, "values": {"host_band_gap_eV": 7.12, "stable_charges": [0, -1], "further_charges_may_be_stable": true, "transition_levels": [{"charges": "0/-1", "above_valence_band_eV": 1.47, "below_conduction_band_eV": 5.65, "kind": "hole localised at the defect"}], "formation_energy_with_fermi_level_at_valence_band_top_eV": {"0": 1.22, "-1": 2.69}, "formation_energy_with_fermi_level_in_mid_gap_eV": -0.87, "growth_for_these_energies": {"favours_the_defect": "most", "chemical_potentials_from_elements_at_0_K_eV": {"Mg": -4.85, "Al": -6.62}, "in_equilibrium_with": ["the phases into which the crystal would decompose, in its place", "O₂ gas at 1000 K and 1 bar", "solid MgO from the Materials Project"]}, "opposite_growth": {"chemical_potentials_from_elements_at_0_K_eV": {"Mg": -0.43, "Al": 0.0}, "in_equilibrium_with": ["the phases into which the crystal would decompose, in its place", "elemental Al", "solid Mg₃Al₁₄O₂₄ from the Materials Project"], "adds_to_formation_energy_eV": 2.21}, "unpaired_electrons": {"0": 1, "-1": 0}, "capture_of_a_carrier": {"charge_before": 0, "captures": "electron", "zero_phonon_line_eV": 5.65, "relaxation_energy_eV": 1.44, "mean_phonon_energy_meV": 72, "huang_rhys_factor": 19.9, "classical_barrier_to_nonradiative_capture_eV": 3.07, "emission_peak_if_radiative_eV": 4.21, "emission_width_at_300_K_eV": 0.81}}, "ground_state": {"method": "r²SCAN", "program": "our DFT code", "energy_above_hull_meV_per_atom": 97, "magnetic_order": "none"}, "notes_on_the_results": {"notes": ["Aligned by the mean electrostatic potential, HSE06's valence-band top lies 0.93 eV below r²SCAN's, and its conduction-band bottom 0.04 eV above r²SCAN's, whose gap is 6.15 eV with the supercell's settings. Unless it is said below, a deep level stays put while those edges move, so its depth changes by that edge's shift.", "At the level (0/−1) the hole is localised on a single O (one with 1 Al and 3 Mg neighbours). Its energy is taken from the orbital that it empties, in the distorted cell with that orbital filled, since r²SCAN would spread it out, and moves with the valence-band top from r²SCAN to HSE06. It isn't known whether the defect can turn positive, since no starting structure put a second hole into the first one's distortion.", "At a charge of −1, it has 6 O at 1.94 to 2.06 Å, where Al had 6 O at 1.84 to 1.98 Å. At a charge of 0 the defect has the localised hole. 74% of its orbital is on one O, with 16% in all on two more O nearby. The first O's bond to Al, of 1.78 Å, lengthens by 0.09 Å, and its 3 bonds to Mg, of 1.96 Å, lengthen by between 0.07 and 0.17 Å.", "These energies put the crystal 55 meV per atom above its competing phases of other formulas, so it is taken as level with them, which narrows the chemical potentials' range or fixes them.", "At a charge of 0 the defect can capture an electron from the conduction-band bottom, which frees 5.65 eV. The atoms then move, by 1.6 amu^½ Å in mass-weighted distance, and give 1.44 eV to phonons, so the emission peaks at 4.21 eV. Of that relaxation, 0.47 eV is the correction for the cell's size, mostly for the ions' polarisation beyond it. The motion and its forces are only those within the cell. By the forces that set off that motion, the phonons' mean energy is 72 meV, and so the Huang–Rhys factor is 20. That makes the band 0.76 eV wide at half its height in the cold, and 0.81 eV at 300 K. The two states' parabolas cross 3.1 eV up, which is the classical barrier to capture without light. Any error in HSE06's gap passes into these energies. Stiff modes rule the phonons' mean energy, so the Huang–Rhys factor is a lower bound. In our tests in GaN, this method's emission peaks were 0.15 to 0.9 eV too low.", "By this method a hole also traps itself in the perfect crystal, by 0.88 eV, so no more than the rest of its depth binds it to the defect.", "With the Fermi level at the valence-band top, the formation energy is 2.63 eV at a charge of +1. By these runs that charge is never stable, and in a larger cell the defect may not keep it.", "O₂ is taken as no richer than at 1000 K and 1 bar, and all else is at 0 K. With the Fermi level less than 4.43 eV below the conduction-band bottom its energy is below zero, so it would form until it had pushed the Fermi level back. No growth is in equilibrium with so unstable a crystal. Its own atoms' chemical potentials are on average 0.06 eV higher than those that are used, and one element's may be several times that, which would shift the formation energies, but not the levels.", "Only the nearest neighbours are listed, so longer bonds may be left out. HSE06 often makes so wide a gap too narrow, by a few tenths of an eV or, in the widest, by over 2 eV, so levels may lie further from one edge or both than is given, and one just inside the true gap may be missed. The edges' error also passes into the formation energies of charged states, and of those with a shallow or localised carrier.", "The remaining notes are on the crystal's structure and ground state.", "The crystal lies 97 meV per atom above another structure of this formula, a measured one (COD 9005807) in space group Fd-3m."]}, "run_times": {"this_property": ["Our DFT code, r²SCAN single point (14 atoms, 80 k-points): 6 s on 4 vCPUs (AMD EPYC).", "Our DFT code, HSE06 single point with band energies (14 atoms, 40 k-points, bands at 3 k-points): 22 s on 16 vCPUs (AMD EPYC).", "Our DFT code, r²SCAN single point with band energies (14 atoms, 225 k-points, bands at 4 k-points): 14 s on 4 vCPUs (Intel Xeon).", "Our DFT code, r²SCAN DFPT Γ-point phonons, permittivity and Born charges with their ground state (14 atoms, 80 k-points, further k-points of its own for the field's response): 14 s on 16 vCPUs (AMD EPYC).", "pydefect, finite-size charge corrections, 14 runs: 2 to 3 s each on 4 vCPUs (Intel Xeon), summing to 31 s.", "Its runs, timed or not, include those on the perfect crystal, and any on an element, but not those behind its hull of competing phases."]}}